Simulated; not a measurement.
{"molecule": "Y(OH)(OEt)2", "what": "How diethoxo(hydroxo)yttrium ionises, takes up an electron and breaks into ions, in the gas", "formula": "C4H11O3Y", "ligands": {"OH": "hydroxo", "OEt": "ethoxo"}, "about": "Each species is calculated as one molecule in vacuum, in its lowest form found. Molecules are chosen to fill series, and some have never been made.", "series": ["The ions of M(OH)(OEt)2, in the gas", "The ions of Y(OEt)2X, in the gas", "The ions of Y(OH)X2, in the gas", "The ions of Y(OH)₃₋ₙ(OEt)ₙ, in the gas", "Ions by the loss of OH from M(OH)(OEt)2, in the gas", "Ions by the loss of X from Y(OEt)2X, in the gas", "Ions by the loss of OH from Y(OH)X2, in the gas", "Ions by the loss of OEt from M(OH)(OEt)2, in the gas", "Ions by the loss of OEt from Y(OEt)2X, in the gas", "Ions by the loss of X from Y(OH)X2, in the gas"], "method": {"program": "PySCF 2.15.1, with density fitting. Our own code converges most of its orbitals, by direct minimisation, moves the atoms, and does some of its sums in a faster order.", "structures": "Relaxed in ωB97X-D3(BJ) and def2-TZVP (def2-SVP on C and H past 12 atoms), with core potentials beyond Kr, and with diffuse s and p functions for an anion. Differences of its forces gave the harmonic vibrations. Hirshfeld's charges and spins rest on spherical, spin-restricted Hartree–Fock atoms in their ground configurations, with fractional fillings.", "search": "A neutral's shapes, conformers and spins were searched with the learned potential OrbMol-v2, and then with DFT. Each ion was relaxed in its likely spins, first in def2-SVP, from the neutral's structure, from forms that the potential proposed and, with up to 8 atoms, from stretched and bent ones. It's the lowest form that any start reached, even if its bonds changed. Other isomers weren't searched for, and may lie lower.", "energies": "Differences of single points on those structures, with all electrons and scalar relativity (X2C), in x2c-TZVPPall with diffuse s, p and d functions (on H, x2c-TZVPall with a diffuse s). Each electronic state is the lowest found in ωB97X-D3(BJ), and the other methods start from it. Open shells are unrestricted, and so is a singlet where that was found to lower it. The main method is ωB97M-V, whose VV10 term is added after convergence, and B2GP-PLYP is a double hybrid. Each species has the spin that is lowest in ωB97M-V, unless all three other functionals put another lower. PBE0, and r²SCAN more so, tend to spread a hole or an extra electron too widely, which makes such ions too stable. An anion counts only if it holds its electron, in ωB97M-V and at its own structure, since the energy of one that doesn't depends on the basis.", "CCSD(T)": "On BHandHLYP's determinant of the same state, in x2c-QZVPPall with diffuse s to f functions (on H, x2c-TZVPPall with diffuse s and p). The empty orbitals are cut to the natural ones with fillings over about 10⁻⁴, and MP2 adds the rest. The valence is correlated, with the outer core of groups 1 to 12 and the filled d shell of groups 13 and 14. It isn't extrapolated to a complete basis.", "shared_terms": "Every method's value includes the same spin–orbit shift, from two-component X2C with Boettger's screening, in a split-valence basis, with 30% exact and 70% non-collinear Slater exchange, whose spin part is scaled where a transition metal's spin would otherwise change. In tests that scaling itself lowered a state by up to 0.14 eV (2% of an ionisation energy), and which states had it isn't recorded. The shift can also miss much of a degenerate level's lowering, which matters most in small radicals of heavy metals. Adiabatic values and thresholds are for 0 K, with the same unscaled zero-point energies. Vertical ones have none. An affinity is positive where the anion lies below the neutral.", "neutrals_whose_search_was_refined_in_PBE0-D3(BJ)_in_dft": ["Y(OH)(OEt)2", "Y(OEt)2", "OH", "OEt"]}, "checks_against_measurements": ["On 24 measured vertical ionisation energies of transition metals' compounds (d⁰ and d¹⁰ halides and oxides, metallocenes and two carbonyls), ωB97M-V is off by a mean of 0.22 eV (2.3%), which passes the limit of 5% that was set beforehand, as do its trends. It had no case like this one, so this counts as unchecked.", "On 23 measured adiabatic ionisation energies of transition metals' compounds (small oxides, carbonyls, Cp compounds and three monofluorides), ωB97M-V is off by a mean of 0.22 eV (2.9%), which passes the limit of 5% that was set beforehand, as do its trends. It had no case like this one, so this counts as unchecked.", "On 36 measured adiabatic electron affinities of transition metals' compounds (mostly oxides and carbonyls, with only two halides), ωB97M-V is off by a mean of 0.20 eV (9.8%), which passes the limit of 12% that was set beforehand, as do its trends. It had no case like this one, so this counts as unchecked.", "On 14 measured vertical detachment energies (two thirds of them of metal halides' closed-shell anions), ωB97M-V is off by a mean of 0.13 eV (2.7%), but that is too few to judge. It gave no value for 1 more. Its mean signed error is -2.0%, and its largest is 0.22 eV. Its differences between related molecules are 17% off, and 5 of the 5 that are clearly not zero have the right sign. The other methods' mean errors are PBE0-D3(BJ) 11.1% on 14, r²SCAN-D4 15.0% on 14, B2GP-PLYP-D3(BJ) 5.4% on 14, CCSD(T) 1.2% on 14.", "On 16 measured thresholds of dissociative ionisation (of halomethanes, three hydrides and three carbonyls), ωB97M-V is off by a mean of 0.25 eV (2.1%), which passes the limit of 3% that was set beforehand, as do its trends. It had no case like this one, so this counts as unchecked.", "Vertical affinities and the other thresholds have no check of their own."], "check_of_the_search": "120 of these molecules, of up to 25 atoms, were drawn at random and calculated again from other starts, with twice the search. Of 63 main-group ones, 59 kept their ionisation energies and adiabatic affinity within 0.05 eV (about 0.5% of an ionisation energy), and in 1 a value changed by over 0.2 eV or only one search found the ion. Of 57 with a transition metal, 54 kept their ionisation energies and adiabatic affinity within 0.05 eV (about 0.5% of an ionisation energy), and in none a value changed by over 0.2 eV or only one search found the ion.", "check_in_a_second_code": "Psi4 1.11 repeated ωB97M-V's single points for 56 small molecules drawn at random, from its own first guess and with no search for the electronic state. Of 99 adiabatic ionisation energies and affinities, 88 agree within 0.02 eV (about 0.2% of an ionisation energy, or 1% of an affinity), and 9 differ by over 0.1 eV. In 8 of those Psi4's total energies are the higher, as they would be if it stopped in a higher state. The median difference is 0.3 meV. ", "doubts": ["Some of these results are doubtful; see the notes after them."], "ionisation": {"vertical_ionisation_energy": {"eV": {"ωB97M-V": 9.39, "PBE0-D3(BJ)": 8.81, "r²SCAN-D4": 8.39, "B2GP-PLYP-D3(BJ)": 9.51, "CCSD(T)": 9.55}, "agreement": "They agree on its sign, and span 1.16 eV (12% of ωB97M-V's).", "of_which_eV": {"spin–orbit": 0.0}}, "adiabatic_ionisation_energy": {"eV": {"ωB97M-V": 8.59, "PBE0-D3(BJ)": 8.4, "r²SCAN-D4": 8.24, "B2GP-PLYP-D3(BJ)": 8.7, "CCSD(T)": 8.78}, "agreement": "They agree on its sign, and span 0.54 eV (6% of ωB97M-V's).", "of_which_eV": {"zero-point": -0.05, "spin–orbit": 0.0}}, "the_ion's_relaxation_from_the_neutral's_structure_in_ωB97M-V_eV": -0.74, "the_orbital_that_is_emptied_in_ωB97M-V": {"percent_on": {"O 2p": 73, "H 1s": 14, "C 2p": 9}, "rms_radius_Å": 1.9, "without_that_electron_it_is_a": "doublet"}}, "attachment": {"vertical_electron_affinity": {"eV": {"ωB97M-V": 0.07, "PBE0-D3(BJ)": 0.29, "r²SCAN-D4": 0.34, "B2GP-PLYP-D3(BJ)": 0.19, "CCSD(T)": 0.22}, "agreement": "They agree on its sign, and span 0.27 eV (386% of ωB97M-V's).", "of_which_eV": {"spin–orbit": 0.0}}, "adiabatic_electron_affinity": {"eV": {"ωB97M-V": 0.31, "PBE0-D3(BJ)": 0.49, "r²SCAN-D4": 0.53, "B2GP-PLYP-D3(BJ)": 0.42, "CCSD(T)": 0.47}, "agreement": "They agree on its sign, and span 0.22 eV (71% of ωB97M-V's).", "of_which_eV": {"zero-point": 0.05, "spin–orbit": 0.0}}, "anion's_vertical_detachment_energy": {"eV": {"ωB97M-V": 0.51, "PBE0-D3(BJ)": 0.68, "r²SCAN-D4": 0.67, "B2GP-PLYP-D3(BJ)": 0.62, "CCSD(T)": 0.68}, "agreement": "They agree on its sign, and span 0.17 eV (33% of ωB97M-V's).", "of_which_eV": {"spin–orbit": 0.0}}, "the_ion's_relaxation_from_the_neutral's_structure_in_ωB97M-V_eV": -0.18, "the_extra_electron's_orbital_in_the_relaxed_anion_in_ωB97M-V": {"percent_on": {"Y 5s": 45, "Y 4d": 17, "beyond the free atoms' filled and partly filled shells": 35}, "rms_radius_Å": 2.9, "without_that_electron_it_is_a": "singlet"}}, "breaking": {"a_threshold_is": "The least energy that an electron has to bring, for two parts at rest in their lowest forms. An ion can appear later than that, since no barrier or rate of breaking is calculated, and attachment happens only at the molecule's resonances, which aren't calculated either. A negative threshold means that the step gives out energy. To break a bond into neutrals or an ion pair, an electron usually has to excite the molecule first, which can take several eV more than the energy given. Only the breaks that are listed were calculated, and another, such as one within a ligand or the loss of H2 or HX, may need less.", "breaks": [{"parts": [{"species": "Y(OEt)2", "name": "diethoxoyttrium", "spins": {"Y(OEt)2": "doublet", "Y(OEt)2⁺": "singlet", "Y(OEt)2⁻": "singlet"}, "in_ωB97M-V_eV": {"adiabatic ionisation energy": 5.34, "adiabatic electron affinity": 0.8}}, {"species": "OH", "name": "hydroxyl radical", "spins": {"OH": "doublet", "OH⁺": "triplet", "OH⁻": "singlet"}, "in_ωB97M-V_eV": {"adiabatic ionisation energy": 12.98, "adiabatic electron affinity": 1.7}}], "thresholds": [{"bond dissociation energy at 0 K": "Y(OH)(OEt)2 → Y(OEt)2 + OH", "eV": {"ωB97M-V": 5.32, "PBE0-D3(BJ)": 5.04, "r²SCAN-D4": 5.09, "B2GP-PLYP-D3(BJ)": 5.21, "CCSD(T)": 5.3}, "agreement": "They agree on its sign, and span 0.28 eV (5% of ωB97M-V's).", "of_which_eV": {"zero-point": -0.1, "spin–orbit": 0.0}}, {"dissociative ionisation": "e⁻ + Y(OH)(OEt)2 → Y(OEt)2⁺ + OH + 2 e⁻", "eV": {"ωB97M-V": 10.65, "PBE0-D3(BJ)": 10.43, "r²SCAN-D4": 10.43, "B2GP-PLYP-D3(BJ)": 10.61, "CCSD(T)": 10.73}, "agreement": "They agree on its sign, and span 0.30 eV (3% of ωB97M-V's).", "of_which_eV": {"zero-point": -0.06, "spin–orbit": 0.0}, "dissociation_energy_of_Y(OH)(OEt)2⁺_into_these_in_ωB97M-V_eV": 2.06}, {"dissociative ionisation": "e⁻ + Y(OH)(OEt)2 → Y(OEt)2 + OH⁺ + 2 e⁻", "eV": {"ωB97M-V": 18.29, "PBE0-D3(BJ)": 17.99, "r²SCAN-D4": 18.08, "B2GP-PLYP-D3(BJ)": 18.14, "CCSD(T)": 18.22}, "agreement": "They agree on its sign, and span 0.30 eV (2% of ωB97M-V's).", "of_which_eV": {"zero-point": -0.14, "spin–orbit": 0.0}, "dissociation_energy_of_Y(OH)(OEt)2⁺_into_these_in_ωB97M-V_eV": 9.7}, {"dissociative attachment": "e⁻ + Y(OH)(OEt)2 → Y(OEt)2⁻ + OH", "eV": {"ωB97M-V": 4.52, "PBE0-D3(BJ)": 4.34, "r²SCAN-D4": 4.46, "B2GP-PLYP-D3(BJ)": 4.46, "CCSD(T)": 4.35}, "agreement": "They agree on its sign, and span 0.18 eV (4% of ωB97M-V's).", "of_which_eV": {"zero-point": -0.13, "spin–orbit": 0.0}, "dissociation_energy_of_Y(OH)(OEt)2⁻_into_these_in_ωB97M-V_eV": 4.83}, {"dissociative attachment": "e⁻ + Y(OH)(OEt)2 → Y(OEt)2 + OH⁻", "eV": {"ωB97M-V": 3.61, "PBE0-D3(BJ)": 3.46, "r²SCAN-D4": 3.47, "B2GP-PLYP-D3(BJ)": 3.47, "CCSD(T)": 3.52}, "agreement": "They agree on its sign, and span 0.15 eV (4% of ωB97M-V's).", "of_which_eV": {"zero-point": -0.09, "spin–orbit": 0.0}, "dissociation_energy_of_Y(OH)(OEt)2⁻_into_these_in_ωB97M-V_eV": 3.92}, {"ion pair": "e⁻ + Y(OH)(OEt)2 → Y(OEt)2⁺ + OH⁻ + e⁻", "eV": {"ωB97M-V": 8.95, "PBE0-D3(BJ)": 8.85, "r²SCAN-D4": 8.82, "B2GP-PLYP-D3(BJ)": 8.87, "CCSD(T)": 8.95}, "agreement": "They agree on its sign, and span 0.13 eV (1% of ωB97M-V's).", "of_which_eV": {"zero-point": -0.06, "spin–orbit": 0.0}}]}, {"parts": [{"species": "Y(OH)(OEt)", "name": "ethoxo(hydroxo)yttrium", "spins": {"Y(OH)(OEt)": "doublet", "Y(OH)(OEt)⁺": "singlet", "Y(OH)(OEt)⁻": "singlet"}, "in_ωB97M-V_eV": {"adiabatic ionisation energy": 5.45, "adiabatic electron affinity": 0.78}}, {"species": "OEt", "name": "ethoxyl radical", "spins": {"OEt": "doublet", "OEt⁺": "singlet", "OEt⁻": "singlet"}, "in_ωB97M-V_eV": {"adiabatic ionisation energy, to OEt⁺ (rearranged)": 6.28, "adiabatic electron affinity": 1.55}, "notes": ["OEt⁺ has 1 stretched or broken C–H bond (1.89 Å) and 1 new O–H contact at a bonding distance (0.98 Å).", "In the search's def2-SVP, the lowest form with the neutral's bonds is a triplet 3.9 eV higher, which may not be a minimum."]}], "thresholds": [{"bond dissociation energy at 0 K": "Y(OH)(OEt)2 → Y(OH)(OEt) + OEt", "eV": {"ωB97M-V": 4.74, "PBE0-D3(BJ)": 4.47, "r²SCAN-D4": 4.49, "B2GP-PLYP-D3(BJ)": 4.73, "CCSD(T)": 4.83}, "agreement": "They agree on its sign, and span 0.36 eV (8% of ωB97M-V's).", "of_which_eV": {"zero-point": -0.14, "spin–orbit": 0.0}}, {"dissociative ionisation": "e⁻ + Y(OH)(OEt)2 → Y(OH)(OEt)⁺ + OEt + 2 e⁻", "eV": {"ωB97M-V": 10.19, "PBE0-D3(BJ)": 9.98, "r²SCAN-D4": 9.94, "B2GP-PLYP-D3(BJ)": 10.26, "CCSD(T)": 10.39}, "agreement": "They agree on its sign, and span 0.45 eV (4% of ωB97M-V's).", "of_which_eV": {"zero-point": -0.1, "spin–orbit": 0.0}, "dissociation_energy_of_Y(OH)(OEt)2⁺_into_these_in_ωB97M-V_eV": 1.6}, {"dissociative ionisation": "e⁻ + Y(OH)(OEt)2 → Y(OH)(OEt) + OEt⁺ (rearranged) + 2 e⁻", "eV": {"ωB97M-V": 11.02, "PBE0-D3(BJ)": 10.88, "r²SCAN-D4": 10.93, "B2GP-PLYP-D3(BJ)": 11.02, "CCSD(T)": 11.15}, "agreement": "They agree on its sign, and span 0.27 eV (2% of ωB97M-V's).", "of_which_eV": {"zero-point": -0.02, "spin–orbit": 0.0}, "dissociation_energy_of_Y(OH)(OEt)2⁺_into_these_in_ωB97M-V_eV": 2.43}, {"dissociative attachment": "e⁻ + Y(OH)(OEt)2 → Y(OH)(OEt)⁻ + OEt", "eV": {"ωB97M-V": 3.97, "PBE0-D3(BJ)": 3.8, "r²SCAN-D4": 3.88, "B2GP-PLYP-D3(BJ)": 3.99, "CCSD(T)": 3.9}, "agreement": "They agree on its sign, and span 0.19 eV (5% of ωB97M-V's).", "of_which_eV": {"zero-point": -0.18, "spin–orbit": 0.0}, "dissociation_energy_of_Y(OH)(OEt)2⁻_into_these_in_ωB97M-V_eV": 4.28}, {"dissociative attachment": "e⁻ + Y(OH)(OEt)2 → Y(OH)(OEt) + OEt⁻", "eV": {"ωB97M-V": 3.2, "PBE0-D3(BJ)": 3.01, "r²SCAN-D4": 2.99, "B2GP-PLYP-D3(BJ)": 3.13, "CCSD(T)": 3.18}, "agreement": "They agree on its sign, and span 0.21 eV (7% of ωB97M-V's).", "of_which_eV": {"zero-point": -0.13, "spin–orbit": 0.0}, "dissociation_energy_of_Y(OH)(OEt)2⁻_into_these_in_ωB97M-V_eV": 3.51}, {"ion pair": "e⁻ + Y(OH)(OEt)2 → Y(OH)(OEt)⁺ + OEt⁻ + e⁻", "eV": {"ωB97M-V": 8.64, "PBE0-D3(BJ)": 8.53, "r²SCAN-D4": 8.45, "B2GP-PLYP-D3(BJ)": 8.66, "CCSD(T)": 8.74}, "agreement": "They agree on its sign, and span 0.29 eV (3% of ωB97M-V's).", "of_which_eV": {"zero-point": -0.1, "spin–orbit": 0.0}}]}], "notes": ["In ωB97M-V the lowest dissociative ionisation here is e⁻ + Y(OH)(OEt)2 → Y(OH)(OEt)⁺ + OEt + 2 e⁻, at 10.19 eV. It's the lowest in the other methods too.", "In ωB97M-V the lowest dissociative attachment here is e⁻ + Y(OH)(OEt)2 → Y(OH)(OEt) + OEt⁻, at 3.20 eV. It's the lowest in the other methods too."]}, "structures": [{"species": "Y(OH)(OEt)2", "spin": "singlet", "in_ωB97X-D3(BJ)": {"parts": [{"part": "Y", "count": 1, "Hirshfeld_charge_e": 0.97}, {"part": "OH", "count": 1, "distances_Å": {"Y–O": 2.04}, "Hirshfeld_charge_e": -0.33}, {"part": "OEt", "count": 2, "distances_Å": {"Y–O": 2.034}, "Hirshfeld_charge_e": -0.32}], "angles_degrees": {"O–Y–O": [119, 120]}, "zero_point_energy_eV": 4.141, "atoms_Å": "Y 0.000 0.000 0.000; O 0.331 0.325 -1.987; H 0.476 0.471 -2.919; C 1.551 -2.943 2.565; C 2.247 -1.759 1.903; O 1.364 -1.014 1.118; H 1.132 -3.619 1.802; H 2.255 -3.521 3.186; H 0.726 -2.595 3.207; H 3.089 -2.125 1.283; H 2.690 -1.111 2.685; C -3.217 0.025 2.686; C -2.910 0.972 1.531; O -1.731 0.620 0.871; H -2.395 0.033 3.420; H -4.147 0.316 3.202; H -3.337 -1.007 2.318; H -2.828 2.007 1.917; H -3.757 0.971 0.817"}}, {"species": "Y(OH)(OEt)2⁺", "spin": "doublet", "⟨S²⟩_in_ωB97M-V": 0.75, "starts_relaxed": {"by the learned potential": 38, "by DFT": 3}, "in_ωB97X-D3(BJ)": {"parts": [{"part": "Y", "count": 1, "Hirshfeld_charge_e": 1.1, "Hirshfeld_spin": 0.01}, {"part": "OH", "count": 1, "distances_Å": {"Y–O": 1.978}, "Hirshfeld_charge_e": -0.25, "Hirshfeld_spin": 0.01}, {"part": "OEt", "count": 1, "distances_Å": {"Y–O": 2.33}, "Hirshfeld_charge_e": 0.35, "Hirshfeld_spin": 0.97}, {"part": "OEt", "count": 1, "distances_Å": {"Y–O": 1.96}, "Hirshfeld_charge_e": -0.19, "Hirshfeld_spin": 0.01}], "angles_degrees": {"O–Y–O": [104, 105, 119]}, "zero_point_energy_eV": 4.09, "atoms_Å": "Y 0.000 0.000 0.000; O -0.103 -1.407 -1.386; H -0.368 -2.072 -2.024; C 0.349 -2.818 2.112; C 1.553 -1.921 2.286; O 1.564 -0.778 1.541; H 0.264 -3.155 1.066; H 0.439 -3.709 2.750; H -0.574 -2.288 2.399; H 2.537 -2.420 2.080; H 1.743 -1.594 3.342; C -3.088 -0.653 2.662; C -2.852 0.508 1.713; O -1.586 0.406 1.078; H -2.320 -0.675 3.453; H -4.070 -0.555 3.150; H -3.074 -1.613 2.121; H -2.889 1.467 2.257; H -3.635 0.537 0.936"}}, {"species": "Y(OH)(OEt)2⁻", "spin": "doublet", "⟨S²⟩_in_ωB97M-V": 0.75, "starts_relaxed": {"by the learned potential": 38, "by DFT": 3}, "in_ωB97X-D3(BJ)": {"parts": [{"part": "Y", "count": 1, "Hirshfeld_charge_e": 0.22, "Hirshfeld_spin": 0.94}, {"part": "OH", "count": 1, "distances_Å": {"Y–O": 2.067}, "Hirshfeld_charge_e": -0.38, "Hirshfeld_spin": 0.01}, {"part": "OEt", "count": 2, "distances_Å": {"Y–O": 2.068}, "Hirshfeld_charge_e": -0.42, "Hirshfeld_spin": 0.02}], "angles_degrees": {"O–Y–O": [109, 111]}, "zero_point_energy_eV": 4.086, "atoms_Å": "Y 0.000 0.000 0.000; O -0.063 -0.435 -2.020; H -0.094 -0.644 -2.950; C 0.489 -3.240 2.518; C 1.579 -2.510 1.729; O 1.083 -1.427 1.034; H -0.296 -3.605 1.836; H 0.901 -4.102 3.073; H 0.014 -2.553 3.237; H 2.062 -3.237 1.038; H 2.375 -2.191 2.438; C -3.056 -1.084 2.563; C -3.125 -0.071 1.417; O -1.901 0.112 0.809; H -2.337 -0.745 3.327; H -4.042 -1.219 3.043; H -2.710 -2.062 2.189; H -3.512 0.892 1.819; H -3.885 -0.420 0.682"}}], "notes_on_the_results": {"doubts": ["OEt keeps 1 imaginary mode, of up to 64i cm⁻¹, which pushing the atoms that way didn't remove."]}, "run_times": ["ωB97X-D3(BJ) relaxations of a neutral species, with its vibrations, and its single points in four functionals and with spin–orbit coupling, and its ions at that structure, its Hartree–Fock orbitals and its dipole in small fields, in PySCF, 3 runs (11 to 19 atoms): 681 to 1,178 s each on 8 vCPUs (AMD EPYC, Intel Xeon).", "CCSD(T) in a quadruple-zeta basis, in PySCF, 12 runs (17 to 19 atoms): 549 to 20,352 s each on 32 vCPUs (AMD EPYC, Intel Xeon).", "search over the ions' shapes, conformers and spins, with the learned potential OrbMol-v2, 4 runs (8 to 19 atoms): 68 to 102 s each on 4 vCPUs (AMD EPYC, Intel Xeon).", "ωB97X-D3(BJ) relaxations of a cation, with its vibrations, and its single points in four functionals and with spin–orbit coupling, in PySCF, 3 runs (11 to 19 atoms): 404 to 1,631 s each on 8 vCPUs (AMD EPYC).", "ωB97X-D3(BJ) relaxations of an anion, with its vibrations, and its single points in four functionals and with spin–orbit coupling, in PySCF, 3 runs (11 to 19 atoms): 819 to 1,384 s each on 8 vCPUs (AMD EPYC, Intel Xeon).", "ωB97X-D3(BJ) relaxations of a neutral species, with its vibrations, and its single points in four functionals and with spin–orbit coupling, and its ions at that structure, its Hartree–Fock orbitals and its dipole in small fields, in PySCF, 2 runs (2 to 8 atoms): 21 to 363 s each on 4 vCPUs (AMD EPYC).", "CCSD(T) in a quadruple-zeta basis, in PySCF, 6 runs (2 to 8 atoms): 8 to 244 s each on 4 vCPUs (AMD EPYC).", "ωB97X-D3(BJ) relaxations of a cation, with its vibrations, and its single points in four functionals and with spin–orbit coupling, in PySCF, 2 runs (2 to 8 atoms): 16 to 271 s each on 4 vCPUs (AMD EPYC).", "ωB97X-D3(BJ) relaxations of an anion, with its vibrations, and its single points in four functionals and with spin–orbit coupling, in PySCF, 2 runs (2 to 8 atoms): 16 to 289 s each on 4 vCPUs (AMD EPYC).", "search over shapes, conformers and spins, with the learned potential OrbMol-v2 (11 atoms): 30 s on 4 vCPUs (AMD EPYC).", "CCSD(T) in a quadruple-zeta basis, in PySCF, 6 runs (11 atoms): 152 to 1,250 s each on 16 vCPUs (AMD EPYC, Intel Xeon)."]}